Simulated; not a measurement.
{"subject": "A step of wet etching: the Si–Ge bond of Si(GeH₃)(OH)₂–GeH₃, attacked in water by OH⁻, with 3 further water molecules", "context": "The cluster is a free molecule that stands for one site of SiGe, with no lattice to hold it. The etchant is met in TMAH, KOH and ammonia baths. Clusters and etchants are crossed systematically, so this needn't be a workable etch, and one step's rate isn't a film's etch rate.", "cluster_smiles": "O[Si:1](O)([GeH3])[GeH3:2]", "etchant_smiles": "[OH-:3]", "numbered_atoms": "1 is the centre, 2 leaves it, and 3 or an atom like it attacks. Protons on N, O, S and halogens are free to move, so the names are of the starting forms.", "total_charge": -1, "method": {"search": "A learned potential (OrbMol-v2), with a correction for the solvent that we fitted to DFT, searched at random for the complexes, intermediates and saddles, with protons passing directly or by way of the other molecules. It kept only paths on which the named etchant breaks the named bond, though a water may bind the centre too, and which leave the cluster's other bonds whole. So an attack by another of the molecules, on another bond or on a capping group may be faster. Most of that search ran on a quicker network that we taught to copy the potential, which then refined the lowest. All structures are closed shells, so no path by way of radicals, or of the solid's own electrons and holes, was searched.", "structures_and_vibrations": "B3LYP-D4 in PySCF, in a C-PCM continuum of water with SMD's radii (but at least 2 Å for metals), then converged the lowest candidates, followed each saddle downhill to both its ends by relaxations in short steps, and gave the vibrations, by differences of its forces. Its basis is def2-SVP on H to F, and def2-TZVP on heavier atoms without the main groups' f functions, with diffuse functions on N, chalcogens and halogens. Every structure, vibration and energy here is from DFT or beyond. ", "energies": "Final energies are single points by PySCF, in the def2-TZVPD basis with density fitting, in SMD's continuum of water at 25 °C, with SMD18's radii for Br and I and at least 2 Å for each metal. Elements past Kr have def2's scalar-relativistic core potentials, and there is no other relativity, no spin–orbit coupling and no counterpoise correction. The second continuum is C-PCM, with 1.2 times the van der Waals radii (1.32 Å for H, and at least 2.4 Å for metals) and no surface tensions. The values in a vacuum are on the same structures. There most ions with two or more negative charges don't bind their last electrons, which only the basis holds in. CCSD(T) is a composite estimate of its basis limit in a vacuum, with ωB97M-V's solvation energy added: Hartree–Fock in quadruple zeta, MP2's correlation extrapolated from triple and quadruple zeta (both by PySCF), and Psi4's DLPNO-CCSD(T) less its local MP2 in triple zeta, with its normal cut-offs, but for a tight one on pairs and looser ones on triples. The bases are jun-cc-pV(n+d)Z for H, B to F and Al to Cl, cc-pwCVnZ for the d block, and aug-cc-pwCVnZ less its highest diffuse shell for the heavier p block, with core potentials from Cu on. The d block's outer cores and the heavier p block's d shells are correlated, and other cores are frozen. On 14 small reactions of ours, the local approximation was 0.014 eV (0.6% of their mean size) from canonical CCSD(T) on average, and at most 0.04 eV (3%), and bound every complex a little too weakly.", "charges_and_bond_orders": "Charges, Wiberg's bond orders (both in intrinsic atomic orbitals) and frontier levels are ωB97M-V's in SMD. Atoms are numbered by their lines in that point's own structure, and angles are in degrees.", "free_energies": "A free energy adds to each method's energy the zero-point and thermal terms of a rigid rotor and harmonic oscillator, with Grimme's free-rotor entropy for soft modes, at 1 mol/L. Each state is the lowest arrangement that was found for it, with no symmetry number or entropy of conformers, so values are for one bond. Changes of conformer and of hydrogen bonds, the moves of protons away from an intermediate's centre or within the reactants' and products' complexes, and a metal's uptake of water are all taken to be fast.", "barriers_and_rates": "The barrier is the largest rise in free energy along the path, from the separate reactants, their complex, or any intermediate that is reached before that rise's top. B3LYP-D4, with estimated thermal terms, judges which minima off the path are so reached. But where such a minimum seemed deep enough to raise the barrier, and its way in lay within about 30 kJ/mol of that top, ωB97M-V at 25 °C settles it for all methods. Every method's barrier is along the path that is lowest by ωB97M-V, which needn't be its own lowest. Rates are Eyring's, with no tunnelling or recrossing. The continuum is that of pure water at 25 °C at every temperature, which is a rough stand-in for a hot or concentrated bath, and its own entropy is counted in the energy. Bringing molecules together costs a gas's entropy here, so a barrier from the separate reactants probably grows too fast with temperature, by roughly 15 kJ/mol in 100 K, and these rates give no reliable activation energy."}, "known_errors": "These calculations missed their check against measurements, in every method. On 31 measured rates of molecules in water, ωB97M-V's barriers are 13 kJ/mol (17%) off on average, which is over a hundredfold in rate. It orders 49 of 53 clearly different pairs of molecules' rates rightly, but its differences are about as far off as the measured ones are large. Against 19 etch rates of Si, Ge and their compounds, each taken as one site's barrier, it's 27 kJ/mol (30%) off, and orders only 16 of 21 clear pairs rightly, so it doesn't predict selectivities. Its 22 activation energies are 30 kJ/mol (51%) too low on average. No molecule tested an oxidation, fluoride's attack on Si, or any bond of Si or Ge but Si–O, and nothing tested HfO₂, ZrO₂, a low-k film or any III–V compound but AlN. For bonds of Ge, ωB97M-V rightly makes SiGe slower than Si in TMAH, but with a barrier 40 kJ/mol (46%) too high. That of Ge in H₂O₂ is 57 (83%) too high, which wrongly makes it slower than Si there, though it really etches far faster. Water's own path also runs in such a bath, so a barrier above water's doesn't mean that this etchant slows the step. In our own tests, three new searches in place of the one, with an earlier and less thorough way of following them up, moved 102 barriers by 4 kJ/mol (6%) on average, 13 of them by over 10, and by at most 26. Converging and vibrating the structures again in a triple-zeta basis on every atom moved 21 smaller cases' barriers by 1.2 kJ/mol (1.4%) on average, and by at most 4. The forces leave out the grid's response. Adding it, on a finer grid, moved 34 structures' free energies by 0.3 kJ/mol on average (0.4% of a typical barrier), and by at most 3.", "separate_reactants": {"about": "The zero of every level is the cluster alone at 1 mol/L, and the etchant together with its waters at 1 mol/L, each in the continuum.", "cluster": {"centre": "Si2", "centre's_charge": 1.14, "centre's_neighbours": [{"atoms": "Si2–Ge5", "group": "GeH₃, which leaves", "length_ang": 2.399, "bond_order": 0.91, "charge": 0.15}, {"atoms": "Si2–O1", "group": "OH", "length_ang": 1.664, "bond_order": 0.75, "charge": -0.91, "hydrogen_bonds_accepted": 0, "angle_from_the_leaving_atom": 110}, {"atoms": "Si2–O3", "group": "OH", "length_ang": 1.664, "bond_order": 0.75, "charge": -0.91, "hydrogen_bonds_accepted": 0, "angle_from_the_leaving_atom": 110}, {"atoms": "Si2–Ge4", "group": "GeH₃", "length_ang": 2.386, "bond_order": 0.94, "charge": 0.19, "angle_from_the_leaving_atom": 115}], "highest_filled_eV": -9.09, "lowest_empty_eV": 0.843}, "etchant_with_its_waters": {"molecules": "OH⁻ + 3 H₂O", "highest_filled_eV": -9.85}}, "mechanism": "associative: the centre takes a new group, and the bond breaks afterwards", "lowest_path_found": [{"point": "the reactants' complex", "molecules": "Ge₂SiH₇O₂⁻ + 4 H₂O", "free_energy_at_25_C_kJ_per_mol": {"ωB97M-V": -11.5, "PBE0-D3(BJ)": -14.8, "r²SCAN-D4": -20.5, "LC-ωPBE-D3(BJ)": -4.2, "CCSD(T)": -12.9, "ωB97M-V in C-PCM": -18.3}, "energy_without_thermal_terms_by_ωB97M-V_kJ_per_mol": -89.9, "centre": "Si2", "centre's_charge": 1.18, "centre's_neighbours": [{"atoms": "Si2–Ge5", "group": "GeH₃, which leaves", "length_ang": 2.421, "bond_order": 0.85, "charge": 0.08}, {"atoms": "Si2–O1", "group": "O", "length_ang": 1.601, "bond_order": 0.96, "charge": -1.07, "hydrogen_bonds_accepted": 2, "angle_from_the_leaving_atom": 111}, {"atoms": "Si2–O3", "group": "OH", "length_ang": 1.67, "bond_order": 0.72, "charge": -0.95, "hydrogen_bonds_accepted": 0, "angle_from_the_leaving_atom": 108}, {"atoms": "Si2–Ge4", "group": "GeH₃", "length_ang": 2.407, "bond_order": 0.88, "charge": 0.12, "angle_from_the_leaving_atom": 108}]}, {"point": "saddle 1", "what": "Between the two ends of its descents, Si2–O6 forms.", "unstable_mode_per_cm": "154i", "that_mode_mostly_changes": ["Si2–O6"], "free_energy_at_25_C_kJ_per_mol": {"ωB97M-V": 37.7, "PBE0-D3(BJ)": 41.6, "r²SCAN-D4": 31.5, "LC-ωPBE-D3(BJ)": 48.3, "CCSD(T)": 42.8, "ωB97M-V in C-PCM": 26.1}, "energy_without_thermal_terms_by_ωB97M-V_kJ_per_mol": -40.0, "centre": "Si2", "centre's_charge": 1.19, "centre's_neighbours": [{"atoms": "Si2–Ge5", "group": "GeH₃, which leaves", "length_ang": 2.394, "bond_order": 0.88, "charge": 0.14}, {"atoms": "Si2–O1", "group": "OH", "length_ang": 1.652, "bond_order": 0.77, "charge": -0.92, "hydrogen_bonds_accepted": 0, "angle_from_the_leaving_atom": 116}, {"atoms": "Si2–O3", "group": "OH", "length_ang": 1.672, "bond_order": 0.73, "charge": -0.91, "hydrogen_bonds_accepted": 0, "angle_from_the_leaving_atom": 118}, {"atoms": "Si2–Ge4", "group": "GeH₃", "length_ang": 2.422, "bond_order": 0.86, "charge": 0.11, "angle_from_the_leaving_atom": 104}, {"atoms": "Si2–O6", "group": "OH", "length_ang": 2.457, "bond_order": 0.16, "charge": -0.9, "hydrogen_bonds_accepted": 2, "angle_from_the_leaving_atom": 78}]}, {"point": "intermediate 1", "what": "an adduct", "molecules": "Ge₂SiH₉O₃⁻ + 3 H₂O", "free_energy_at_25_C_kJ_per_mol": {"ωB97M-V": -0.2, "PBE0-D3(BJ)": 7.3, "r²SCAN-D4": -0.3, "LC-ωPBE-D3(BJ)": 14.7, "CCSD(T)": 0.8, "ωB97M-V in C-PCM": -9.6}, "energy_without_thermal_terms_by_ωB97M-V_kJ_per_mol": -81.7, "centre": "Si2", "centre's_charge": 1.29, "centre's_neighbours": [{"atoms": "Si2–Ge5", "group": "GeH₃, which leaves", "length_ang": 2.532, "bond_order": 0.7, "charge": -0.01}, {"atoms": "Si2–O1", "group": "OH", "length_ang": 1.709, "bond_order": 0.66, "charge": -0.89, "hydrogen_bonds_accepted": 1, "angle_from_the_leaving_atom": 86}, {"atoms": "Si2–O3", "group": "OH", "length_ang": 1.713, "bond_order": 0.66, "charge": -0.88, "hydrogen_bonds_accepted": 1, "angle_from_the_leaving_atom": 87}, {"atoms": "Si2–Ge4", "group": "GeH₃", "length_ang": 2.426, "bond_order": 0.84, "charge": 0.1, "angle_from_the_leaving_atom": 92}, {"atoms": "Si2–O9", "group": "OH", "length_ang": 1.784, "bond_order": 0.54, "charge": -0.91, "hydrogen_bonds_accepted": 1, "angle_from_the_leaving_atom": 174}]}, {"point": "saddle 2", "what": "Between the two ends of its descents, Si2–Ge5 breaks.", "unstable_mode_per_cm": "58i", "that_mode_mostly_changes": ["Si2–Ge5"], "free_energy_at_25_C_kJ_per_mol": {"ωB97M-V": -7.5, "PBE0-D3(BJ)": 0.7, "r²SCAN-D4": -5.1, "LC-ωPBE-D3(BJ)": 13.1, "CCSD(T)": -3.9, "ωB97M-V in C-PCM": -13.0}, "energy_without_thermal_terms_by_ωB97M-V_kJ_per_mol": -79.2, "note": "By ωB97M-V, with the thermal terms, it lies under a neighbouring minimum, and so is no barrier from that side.", "centre": "Si2", "centre's_charge": 1.43, "centre's_neighbours": [{"atoms": "Si2–Ge5", "group": "GeH₃, which leaves", "length_ang": 2.901, "bond_order": 0.41, "charge": -0.23}, {"atoms": "Si2–O1", "group": "OH", "length_ang": 1.686, "bond_order": 0.68, "charge": -0.87, "hydrogen_bonds_accepted": 1, "angle_from_the_leaving_atom": 80}, {"atoms": "Si2–O3", "group": "OH", "length_ang": 1.674, "bond_order": 0.72, "charge": -0.91, "hydrogen_bonds_accepted": 0, "angle_from_the_leaving_atom": 87}, {"atoms": "Si2–Ge4", "group": "GeH₃", "length_ang": 2.388, "bond_order": 0.88, "charge": 0.11, "angle_from_the_leaving_atom": 84}, {"atoms": "Si2–O6", "group": "OH", "length_ang": 1.725, "bond_order": 0.6, "charge": -0.91, "hydrogen_bonds_accepted": 1, "angle_from_the_leaving_atom": 174}]}, {"point": "intermediate 2", "what": "an intermediate with the bond broken and a new group on the centre", "molecules": "GeSiH₆O₃ + GeH₃⁻ + 3 H₂O", "free_energy_at_25_C_kJ_per_mol": {"ωB97M-V": -46.6, "PBE0-D3(BJ)": -38.7, "r²SCAN-D4": -46.5, "LC-ωPBE-D3(BJ)": -21.1, "CCSD(T)": -45.3, "ωB97M-V in C-PCM": -58.4}, "energy_without_thermal_terms_by_ωB97M-V_kJ_per_mol": -113.3, "centre": "Si2", "centre's_charge": 1.59, "centre's_neighbours": [{"atoms": "Si2–Ge5", "group": "GeH₃, which leaves", "length_ang": 4.137, "bond_order": 0, "charge": -0.38}, {"atoms": "Si2–O1", "group": "OH", "length_ang": 1.637, "bond_order": 0.78, "charge": -0.93, "hydrogen_bonds_accepted": 0, "angle_from_the_leaving_atom": 153}, {"atoms": "Si2–O3", "group": "OH", "length_ang": 1.642, "bond_order": 0.76, "charge": -0.93, "hydrogen_bonds_accepted": 0, "angle_from_the_leaving_atom": 51}, {"atoms": "Si2–Ge4", "group": "GeH₃", "length_ang": 2.388, "bond_order": 0.87, "charge": 0.09, "angle_from_the_leaving_atom": 75}, {"atoms": "Si2–O6", "group": "OH", "length_ang": 1.655, "bond_order": 0.71, "charge": -0.91, "hydrogen_bonds_accepted": 1, "angle_from_the_leaving_atom": 94}]}, {"point": "saddle 3", "what": "Between the two ends of its descents, H11 moves from O3 to Ge5.", "unstable_mode_per_cm": "1428i", "that_mode_mostly_changes": ["O3–H11", "Ge5–H11"], "free_energy_at_25_C_kJ_per_mol": {"ωB97M-V": -27.0, "PBE0-D3(BJ)": -24.2, "r²SCAN-D4": -39.8, "LC-ωPBE-D3(BJ)": -10.1, "CCSD(T)": -23.1, "ωB97M-V in C-PCM": -36.9}, "energy_without_thermal_terms_by_ωB97M-V_kJ_per_mol": -87.3, "centre": "Si2", "centre's_charge": 1.58, "centre's_neighbours": [{"atoms": "Si2–Ge5", "group": "GeH₃, which leaves", "length_ang": 4.099, "bond_order": 0, "charge": -0.11}, {"atoms": "Si2–O1", "group": "OH", "length_ang": 1.663, "bond_order": 0.72, "charge": -0.92, "hydrogen_bonds_accepted": 0, "angle_from_the_leaving_atom": 153}, {"atoms": "Si2–O3", "group": "OH", "length_ang": 1.617, "bond_order": 0.85, "charge": -1.0, "hydrogen_bonds_accepted": 1, "angle_from_the_leaving_atom": 42}, {"atoms": "Si2–Ge4", "group": "GeH₃", "length_ang": 2.393, "bond_order": 0.85, "charge": 0.08, "angle_from_the_leaving_atom": 78}, {"atoms": "Si2–O6", "group": "OH", "length_ang": 1.649, "bond_order": 0.73, "charge": -0.95, "hydrogen_bonds_accepted": 0, "angle_from_the_leaving_atom": 100}], "other_changing_bonds": [{"atoms": "O3–H11", "length_ang": 1.277, "bond_order": 0.35}, {"atoms": "Ge5–H11", "length_ang": 1.826, "bond_order": 0.57}]}, {"point": "the products' complex", "molecules": "GeSiH₅O₃⁻ + GeH₄ + 3 H₂O", "free_energy_at_25_C_kJ_per_mol": {"ωB97M-V": -110.6, "PBE0-D3(BJ)": -93.8, "r²SCAN-D4": -108.6, "LC-ωPBE-D3(BJ)": -99.1, "CCSD(T)": -107.3, "ωB97M-V in C-PCM": -111.1}, "energy_without_thermal_terms_by_ωB97M-V_kJ_per_mol": -170.2, "centre": "Si2", "centre's_charge": 1.57, "centre's_neighbours": [{"atoms": "Si2–Ge5", "group": "GeH₄, which leaves", "length_ang": 4.481, "bond_order": 0, "charge": 0.39}, {"atoms": "Si2–O1", "group": "O", "length_ang": 1.589, "bond_order": 0.97, "charge": -1.07, "hydrogen_bonds_accepted": 2}, {"atoms": "Si2–O3", "group": "OH", "length_ang": 1.675, "bond_order": 0.68, "charge": -0.93, "hydrogen_bonds_accepted": 0}, {"atoms": "Si2–Ge4", "group": "GeH₃", "length_ang": 2.403, "bond_order": 0.83, "charge": 0.05}, {"atoms": "Si2–O6", "group": "OH", "length_ang": 1.657, "bond_order": 0.72, "charge": -0.95, "hydrogen_bonds_accepted": 0}], "imaginary_modes_counted_as_real_per_cm": ["1i"]}], "barrier": {"at_25_C_kJ_per_mol": {"ωB97M-V": 49.2, "PBE0-D3(BJ)": 56.4, "r²SCAN-D4": 52.0, "LC-ωPBE-D3(BJ)": 52.6, "CCSD(T)": 55.8, "ωB97M-V in C-PCM": 44.4}, "range_over_the_methods_kJ_per_mol": 12.0, "that_range_as_percent_of_ωB97M-V's_barrier": 24, "by_ωB97M-V_it_runs": "from the reactants' complex to saddle 1", "its_parts_by_ωB97M-V_kJ_per_mol": {"energy_in_a_vacuum": 42.0, "the_continuum": 7.9, "zero_point_energy": -3.9, "thermal_enthalpy": -2.7, "minus_T_times_entropy": 5.9}, "the_same_rise_by_the_structures'_B3LYP-D4_kJ_per_mol": 64.0}, "rates": [{"celsius": 25, "barrier_by_ωB97M-V_kJ_per_mol": 49.2, "log10_of_the_rate_per_second_with_1_mol_per_L_of_etchant": {"ωB97M-V": 4.2, "PBE0-D3(BJ)": 2.9, "r²SCAN-D4": 3.7, "LC-ωPBE-D3(BJ)": 3.6, "CCSD(T)": 3.0, "ωB97M-V in C-PCM": 5.0}, "log10_of_the_dilute_rate_constant_from_the_separate_reactants_by_ωB97M-V_L_per_mol_s": 6.2}, {"celsius": 80, "barrier_by_ωB97M-V_kJ_per_mol": 50.0, "log10_of_the_rate_per_second_with_1_mol_per_L_of_etchant": {"ωB97M-V": 5.5, "PBE0-D3(BJ)": 4.4, "r²SCAN-D4": 5.1, "LC-ωPBE-D3(BJ)": 3.9, "CCSD(T)": 4.5, "ωB97M-V in C-PCM": 6.2}}], "net_reaction": {"about": "That bond's reaction with the neutral reagent, between separate molecules in the continuum with no explicit water, each at 1 mol/L but for water, which is pure. Against eight measured equilibria, ωB97M-V's net reactions are 28 kJ/mol (109%) too favourable for the four in which HF replaces a borate's OH, and 6 (47%) off on average for the rest.", "smiles": "O + O[Si](O)([GeH3])[GeH3] >> O[Si](O)(O)[GeH3] + [GeH4]", "free_energy_at_25_C_kJ_per_mol": {"ωB97M-V": -110.1, "PBE0-D3(BJ)": -94.5, "r²SCAN-D4": -108.8, "LC-ωPBE-D3(BJ)": -100.9, "CCSD(T)": -106.2, "ωB97M-V in C-PCM": -114.1}, "energy_without_thermal_terms_by_ωB97M-V_kJ_per_mol": -93.9}, "starts_in_the_search": 9003, "series": ["Si–GeH₃, with OH or GeH₃ on the centre, in which what changes is the number of GeH₃ groups on the centre", "Si(GeH₃)–GeH₃, with H or OH on the centre, in which what changes is the number of OH groups on the centre", "Si(GeH₃)–GeH₃, with OH or F on the centre, in which what changes is the number of F groups on the centre", "M(OH)₂ with two M′H₃ groups, one of which leaves, in which what changes is the elements M and M′", "Si(GeH₃)(OH)₂–GeH₃ with each etchant"], "structures_ang": {"the separate cluster": ["O -1.335 -1.035 1.150", "Si -0.541 0.064 0.185", "O -1.574 1.255 -0.349", "Ge 1.015 1.164 1.622", "Ge 0.428 -1.064 -1.697", "H -1.884 -1.717 0.731", "H -2.167 1.060 -1.092", "H 0.290 1.842 2.804", "H 2.030 0.153 2.190", "H 1.793 2.245 0.845", "H 1.190 -0.071 -2.600", "H 1.421 -2.152 -1.238", "H -0.665 -1.744 -2.552"], "the reactants' complex": ["O -1.069 -0.723 -0.496", "Si -0.731 0.842 -0.471", "O -0.672 1.498 1.064", "Ge -2.391 2.177 -1.591", "Ge 1.400 1.276 -1.534", "O 2.478 -1.224 1.339", "O 0.335 -0.315 2.859", "O 0.978 -2.340 -0.640", "O -1.683 -1.888 1.790", "H 2.860 -0.424 0.945", "H -0.258 0.918 1.756", "H -3.818 1.950 -1.026", "H -2.121 3.699 -1.495", "H -2.467 1.848 -3.103", "H 1.534 2.745 -2.018", "H 2.625 1.035 -0.611", "H 1.638 0.398 -2.790", "H 1.976 -1.645 0.592", "H 1.136 -0.639 2.381", "H -0.368 -0.961 2.610", "H 1.387 -2.218 -1.510", "H 0.179 -1.717 -0.634", "H -1.456 -2.824 1.688", "H -1.490 -1.469 0.894"], "saddle 1": ["O -0.082 -1.418 0.612", "Si 0.514 0.025 1.152", "O -0.553 1.034 1.953", "Ge 1.726 -0.785 3.085", "Ge 2.212 1.048 -0.191", "O -0.784 0.970 -0.708", "O -0.254 -0.155 -2.969", "O -1.749 -1.995 -1.532", "O -3.232 0.153 -0.558", "H -0.651 -1.500 -0.191", "H -1.146 1.453 1.304", "H 2.858 -1.779 2.706", "H 2.438 0.346 3.877", "H 0.858 -1.535 4.135", "H 3.605 1.007 0.497", "H 1.924 2.537 -0.496", "H 2.388 0.330 -1.550", "H -0.630 1.923 -0.785", "H 0.696 -0.347 -2.975", "H -0.413 0.341 -2.086", "H -2.437 -1.349 -1.251", "H -1.223 -1.489 -2.194", "H -2.300 0.570 -0.616", "H -3.765 0.618 -1.219"], "intermediate 1": ["O -1.329 -0.531 -0.708", "Si -0.526 0.349 0.517", "O 1.155 0.146 0.780", "Ge -1.695 2.048 1.794", "Ge 0.078 2.011 -1.295", "O 0.211 -3.324 0.776", "O 2.751 -0.645 -1.307", "O 0.558 -2.295 -1.906", "O -0.958 -0.945 1.667", "H -1.864 -1.260 -0.352", "H 1.358 -0.499 1.477", "H -3.143 2.239 1.263", "H -1.849 1.774 3.318", "H -1.038 3.449 1.677", "H 0.706 1.456 -2.622", "H -1.128 2.854 -1.840", "H 1.097 3.134 -0.897", "H 0.386 -3.072 -0.155", "H 2.766 0.080 -1.951", "H 2.221 -0.291 -0.551", "H 1.389 -1.780 -1.797", "H -0.138 -1.653 -1.648", "H -0.204 -2.517 1.162", "H -0.805 -0.729 2.598"], "saddle 2": ["O -0.670 -0.267 -1.508", "Si 0.919 0.090 -1.073", "O 2.147 -0.343 -2.124", "Ge 1.485 0.449 1.219", "Ge 0.805 -2.697 -0.274", "O 0.802 1.725 -1.610", "O -2.126 1.495 1.722", "O -2.399 -0.967 0.518", "O -1.347 3.114 -0.444", "H -1.125 0.485 -1.924", "H 2.452 -1.257 -2.026", "H 1.647 1.936 1.650", "H 2.827 -0.257 1.535", "H 0.435 -0.173 2.167", "H 2.020 -3.555 0.288", "H -0.246 -3.044 0.866", "H 0.289 -3.734 -1.363", "H 1.606 2.255 -1.510", "H -1.365 1.427 2.320", "H -2.229 0.583 1.352", "H -1.954 -1.686 0.996", "H -1.793 -0.780 -0.238", "H -1.602 2.542 0.313", "H -0.578 2.659 -0.852"], "intermediate 2": ["O -2.039 -0.454 1.646", "Si -1.116 0.032 0.385", "O -2.199 0.513 -0.751", "Ge 0.396 1.786 0.972", "Ge -0.477 2.110 -3.135", "O -0.232 -1.278 -0.107", "O -0.644 -1.507 3.703", "O 1.596 -0.836 -2.020", "O 0.934 -2.800 1.878", "H -1.568 -0.814 2.445", "H -1.801 1.014 -1.523", "H 1.468 2.002 -0.117", "H -0.330 3.132 1.184", "H 1.139 1.451 2.287", "H 0.206 3.533 -2.882", "H -0.754 2.367 -4.690", "H 0.930 1.372 -3.404", "H 0.441 -1.137 -0.830", "H -0.106 -0.834 4.147", "H -0.006 -2.021 3.146", "H 1.322 -0.036 -2.517", "H 1.617 -1.542 -2.686", "H 0.685 -3.729 1.758", "H 0.537 -2.325 1.110"], "saddle 3": ["O -2.046 -0.212 2.837", "Si -0.915 0.198 1.689", "O -1.430 -0.108 0.188", "Ge -0.339 2.513 1.890", "Ge 0.207 1.114 -2.145", "O 0.360 -0.737 2.156", "O 2.357 -0.778 0.325", "O 1.345 -2.402 -1.639", "O -1.186 -2.641 -0.655", "H -2.923 0.192 2.752", "H -0.793 0.435 -0.776", "H -1.519 3.447 1.530", "H 0.109 2.896 3.321", "H 0.824 2.891 0.944", "H -0.223 2.424 -2.908", "H 0.497 0.161 -3.370", "H 1.687 1.498 -1.754", "H 2.023 -1.368 -0.399", "H 2.367 0.106 -0.076", "H 1.121 -0.767 1.517", "H 1.276 -1.837 -2.425", "H 0.407 -2.519 -1.336", "H -1.866 -2.798 -1.328", "H -1.341 -1.707 -0.338"], "the products' complex": ["O -0.754 0.305 1.113", "Si -1.336 1.173 -0.083", "O -2.764 1.975 0.269", "Ge -1.762 -0.163 -2.034", "Ge 1.759 -2.041 -0.490", "O -0.388 2.457 -0.531", "O 2.296 2.148 -0.035", "O 1.530 0.856 2.229", "O -1.545 -2.156 1.629", "H 0.618 0.647 1.835", "H -3.509 1.419 0.540", "H -2.427 -1.525 -1.713", "H -0.480 -0.497 -2.835", "H -2.711 0.539 -3.042", "H 2.824 -2.941 -1.146", "H 1.983 -2.016 1.030", "H 1.878 -0.620 -1.060", "H 2.666 1.470 -0.621", "H 2.132 1.676 0.823", "H 0.589 2.347 -0.424", "H 1.361 1.484 2.947", "H -1.247 -1.221 1.411", "H 0.363 -2.607 -0.800", "H -1.075 -2.710 0.989"]}, "run_times": ["search by a learned potential (OrbMol-v2) plus a model of solvation (24 atoms): 659 s on 32 vCPUs (AMD EPYC).", "convergence of saddles, with the descents to their ends, by B3LYP-D4 in C-PCM water, in PySCF, 4 runs (24 atoms): 643 to 853 s each on 8 vCPUs (AMD EPYC, Intel Xeon).", "relaxation of the lowest candidates by B3LYP-D4 in C-PCM water, in PySCF, 4 runs (24 atoms): 311 to 458 s each on 8 vCPUs (AMD EPYC, Intel Xeon).", "vibrations by B3LYP-D4 in C-PCM water, in PySCF, 8 runs (13 to 24 atoms): 135 to 876 s each on 16 vCPUs (AMD EPYC, Intel Xeon).", "search by a learned potential (OrbMol-v2) plus a model of solvation, 3 runs (11 to 13 atoms): 26 to 298 s each on 16 vCPUs (AMD EPYC, Intel Xeon).", "relaxation of the lowest candidates by B3LYP-D4 in C-PCM water, in PySCF, 5 runs (3 to 13 atoms): 17 to 197 s each on 4 vCPUs (AMD EPYC).", "vibrations by B3LYP-D4 in C-PCM water, in PySCF, 4 runs (3 to 11 atoms): 7 to 237 s each on 4 vCPUs (AMD EPYC, Intel Xeon).", "search by a learned potential (OrbMol-v2) plus a model of solvation, 2 runs (3 to 5 atoms): 10 to 15 s each on 4 vCPUs (AMD EPYC).", "def2-TZVPD single points in PySCF, in four functionals in SMD water, and in ωB97M-V also in C-PCM and a vacuum, 12 runs (3 to 24 atoms): 18 to 842 s each on 4 vCPUs (AMD EPYC, Intel Xeon)."]}